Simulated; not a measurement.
{"formula": "Fe4NiRh5", "space_group": "P4/mmm", "property": "optical response and colour of a metal", "method": {"name": "r²SCAN", "program": "dft", "known_error": "In our tests on 21 metals, its reflectance near 633 nm missed the measured one by 4 percentage points in the median, but by 19 to 28 in copper, TiN and AuAl₂, and in an earlier test by 38 in VN."}, "notes": ["The spectrum is that of independent particles, without local fields or spin–orbit coupling. The free electrons' damping isn't calculated, but taken as 0.1 eV. The transitions between bands are smeared by 0.1 eV, and their lifetimes, which would smooth peaks and dips, are left out.", "A reflectance is a flat surface's at normal incidence, and the colour is that of its mirror reflection in daylight. They and ε are means over polarisations. The film is free-standing and has that mean ε, and the sunlight is AM1.5G. The sphere is far smaller than the wavelength, and a value for a range is a mean over photon energy.", "These are the figures of the magnetic order that is given, and can change much with that order. The plasma energy and colour can be far off if the moments are false.", "The lowest plasmon is taken as the first energy at which ε₁ rises through zero with an ε₂ under 2, or under 5 if that zero is sharp.", "The remaining notes are on the crystal's structure and ground state.", "r²SCAN puts the magnetic metals Cr, Fe and Co too low in energy beside many of their compounds, so one that has been made can seem unstable, most of all where that element is among its competing phases.", "r²SCAN can give a metal moments that are too large, or that the real one lacks, and can choose the wrong order."], "caution": "The crystal's structure or ground state is in some doubt; see the notes after the results.", "values": {"unscreened_plasma_energy_of_free_electrons_eV": 5.04, "least_unscreened_plasma_energy_over_polarisations_eV": 4.67, "polarisation_of_plasmon_and_onset": "across c", "lowest_plasmon_eV": null, "interband_onset_eV": null, "reflectance_percent": {"450 nm": 61, "550 nm": 58, "633 nm": 58, "650 nm": 58}, "permittivity_at_633_nm": {"ε1": 4.0, "ε2": 30}, "interband_ε2": {"0.5 eV": 27, "0.75 eV": 32, "1 eV": 35, "1.25 eV": 30, "1.5 eV": 30, "2 eV": 29, "3 eV": 23, "5 eV": 6.3}, "colour_CIELAB": {"L*": 81, "a*": 1, "b*": -2, "C*": 3}, "sunlight_absorbed_by_an_opaque_piece_percent": 39, "daylight_through_a_10_nm_film_percent": 15, "width_of_hyperbolic_range_eV": 0.0, "absorption_of_a_small_sphere_in_water_um2_per_um3": {"400 to 700 nm": 9.4, "700 to 1350 nm": 4.2}, "mean_interband_ε2_from_800_to_2500_nm": 32}, "structure": {"cell": {"a": 2.999, "c": 14.734}, "sites": [["Fe", "2g", 0, 0, 0.1926], ["Fe", "2g", 0, 0, 0.3976], ["Ni", "1a", 0, 0, 0], ["Rh", "1d", 0.5, 0.5, 0.5], ["Rh", "2h", 0.5, 0.5, 0.0994], ["Rh", "2h", 0.5, 0.5, 0.2981]], "relaxed_in": "r²SCAN", "starting_structure": "a calculated one from the Alexandria database"}, "ground_state": {"method": "r²SCAN", "program": "dft", "energy_above_hull_meV_per_atom": 11, "magnetic_order": "ferromagnetic"}, "notes_on_the_results": {"notes": ["The free electrons' plasma energy is 5.04 eV (5.2 across c and 4.7 along c). The plasmon is given for light polarised across c, where the crystal conducts best. That polarisation's ε₁ first rises through zero at 0.94 eV, but with an ε₂ of 37 that is too damped to count as a plasmon. That polarisation has no plasmon up to 24 eV.", "Up to 8 eV, the mean ε₂ of the transitions between bands has a local peak of 35 at 1.0 eV. For light polarised across c, the ε₂ of the transitions between bands is already over 1 at 0.3 eV, the lowest energy that is looked at, so no onset is given.", "The absorption of a small sphere of it in water has no strong, clear peak between 0.5 and 5 eV, but rises to 77 μm² per μm³ by 5 eV. The sphere's plasmon needs ε₁ near −3.5 and a small ε₂.", "From 2.38 eV to 2.61 eV, ε₁ is negative for one polarisation and positive for another, and that is the widest of several such stretches. But to count as hyperbolic it has to be larger in size than ε₂ in both, and no such range is 0.05 eV wide. Within that stretch it comes nearest at 2.48 eV, where ε is −1.6 + 27i across c and 2.7 + 27i along c.", "The remaining notes are on the crystal's structure and ground state.", "The ground state leaves out spin–orbit coupling, which is strong on Rh, and can change or remove the moments, and with them the order and any gap."]}, "run_times": {"this_property": ["r²SCAN single point with independent-particle optics (10 atoms, 676 k-points, 338-point k-mesh for the optics, 187 bands, k·p interpolation between the k-points, spin-polarised): 7.3 min on 4 vCPUs (Intel Xeon)."]}}